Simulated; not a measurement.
{"formula": "K4Nb2S11", "space_group": "Pca2_1", "property": "relaxed structure and ground state", "method": {"name": "r²SCAN+D4", "program": "dft", "in_general": "The crystal is relaxed with density functional theory in a plane-wave PAW code, using r²SCAN+D4, with spin. That is r²SCAN, a meta-GGA functional, with the D4 correction for dispersion forces. DFT starts from a learned potential's guess (PET-MAD or PET-OMat) where that lies near the starting structure, and from the starting structure too where the guess goes far. A few collinear magnetic orders are tried wherever a moment survives, and the relaxation keeps the starting symmetry unless such an order lowers it. All this is at 0 K, for perfectly ordered crystals, without zero-point energy, spin–orbit coupling or a Hubbard U. D4 adds an attraction between pairs of atoms, whose strength goes by their elements, their numbers of neighbours and their estimated charges, and a term for triples. For many elements the pairs' strength can change abruptly with the number of neighbours, which put steps of up to 40 meV per atom in the energies of their measured crystals as we scaled the cells. Such steps turned up with Be, Na, Mg, K, Ca, Cr, Mn, Fe, Co, Ni, Rb, Sr, Tc, Ru, Pd, In, Sn, Cs, Ba, Eu, Re, Os, Tl and Pb, though seldom with some of them. Smaller ones, of up to about 7 meV per atom, also turned up with some of the other elements, most often Mo and W."}, "notes": ["The dispersion term of r²SCAN+D4 can change abruptly with an atom's number of neighbours. As we scaled measured crystals' cells, this put steps of up to 12 meV per atom in the energies of some with K. We didn't check this crystal or its elements' references for such a step. One could make its cell and energy wrong."], "structure": {"cell": {"a": 13.171, "b": 7.436, "c": 17.938}, "sites": [["K", "4a", 0.0376, 0.2117, 0], ["K", "4a", 0.0868, 0.1829, 0.2969], ["K", "4a", 0.2126, 0.8003, 0.15], ["K", "4a", 0.2263, 0.6526, 0.8978], ["Nb", "4a", 0.0621, 0.2594, 0.7446], ["Nb", "4a", 0.1207, 0.2035, 0.5564], ["S", "4a", 0.0193, 0.4731, 0.6428], ["S", "4a", 0.0209, 0.0254, 0.6494], ["S", "4a", 0.0467, 0.7595, 1.0011], ["S", "4a", 0.0628, 0.4007, 0.4506], ["S", "4a", 0.0843, 0.7461, 0.3075], ["S", "4a", 0.1008, 0.5812, 0.7306], ["S", "4a", 0.1616, 0.0128, 0.7997], ["S", "4a", 0.1817, 0.2567, 0.8529], ["S", "4a", 0.1891, 0.9731, 0.4939], ["S", "4a", 0.236, 0.4115, 0.073], ["S", "4a", 0.2455, 0.2329, 0.6604]], "relaxed_in": "r²SCAN+D4", "starting_structure": "a measured one from the Crystallography Open Database", "before_relaxation": {"space_group": "Pca2_1", "cell": {"a": 13.107, "b": 7.471, "c": 17.966}, "sites": [["K", "4a", 0.0452, 0.2098, 0], ["K", "4a", 0.0868, 0.179, 0.2975], ["K", "4a", 0.2196, 0.805, 0.1467], ["K", "4a", 0.2297, 0.6535, 0.8939], ["Nb", "4a", 0.0589, 0.259, 0.7413], ["Nb", "4a", 0.1165, 0.2082, 0.5527], ["S", "4a", 0.0139, 0.4718, 0.6401], ["S", "4a", 0.019, 0.0261, 0.6455], ["S", "4a", 0.0513, 0.7569, 0.9962], ["S", "4a", 0.0571, 0.4064, 0.4484], ["S", "4a", 0.084, 0.744, 0.3036], ["S", "4a", 0.0963, 0.5806, 0.7279], ["S", "4a", 0.1587, 0.0143, 0.7973], ["S", "4a", 0.179, 0.2597, 0.8488], ["S", "4a", 0.1853, 0.9848, 0.4884], ["S", "4a", 0.2408, 0.4174, 0.0695], ["S", "4a", 0.2427, 0.2385, 0.656]]}}, "values": {"volume_Å3_per_atom": 25.84, "density_g_per_cm3": 2.63, "formation_energy_eV_per_atom": -1.078, "band_gap_eV": 1.65, "least_direct_gap_eV": 1.65, "magnetic_order": "none"}, "measured": ["Measured at 293 K: a = 13.107 Å, b = 7.471 Å and c = 17.966 Å (European Journal of Solid State and Inorganic Chemistry 33, 527, 1996; COD 4030817). The relaxed volume is 0.1% smaller. In the measured cell, the relaxed fractional coordinates put every atom within 0.12 Å of its measured place."], "notes_on_the_results": {"notes": ["Relaxed K₄Nb₂S₁₁: space group Pca2_1, 68 atoms in the primitive cell, 25.84 Å³ per atom, 2.63 g/cm³", "Neighbours: K1 has 8 S at 3.27 to 3.82 Å [3 more S at 4.01 to 4.08 Å]. K2 has 8 S at 3.21 to 3.58 Å [3 more S at 4.02 to 4.09 Å]. K3 has 10 S at 3.22 to 3.89 Å [2 more S at 4.26 to 4.29 Å]. K4 has 8 S at 3.05 to 3.62 Å [1 more S at 3.94 Å]. Nb1 and Nb2 have 7 S (6 at 2.23 to 2.52 and 1 at 2.86 to 2.87 Å) [distorted NbS₇ pentagonal bipyramid]. S1 and S11 have 1 S at 2.07 Å, 2 Nb (1 at 2.49 to 2.50 and 1 at 2.86 to 2.87 Å) and 2 K at 3.27 to 3.67 Å. S2 has 2 Nb at 2.50 Å (88° apart) and 4 K (3 at 3.30 to 3.38 and 1 at 3.89 Å). S3, S4, S6, S8 and S10 have 1 S at 2.07 to 2.08 Å, 1 Nb at 2.43 to 2.52 Å (S–S–Nb 63 to 67°) and 3 K at 3.11 to 3.62 Å. S5 has 1 Nb at 2.23 Å and 4 K (3 at 3.05 to 3.32 and 1 at 3.82 Å). S7 has 1 S at 2.07 Å, 1 Nb at 2.46 Å (S–S–Nb 66°) and 4 K at 3.32 to 3.58 Å. S9 has 1 Nb at 2.24 Å and 3 K (1 at 3.15, 1 at 3.29 and 1 at 3.34 Å). The shortest Nb–Nb distance is 3.49 Å and K–Nb 3.86 Å.", "Formation energy: −1.078 eV per atom, from bcc K (space group Im-3m), bcc Nb (space group Im-3m) and orthorhombic S₈ (space group Fddd).", "Magnetism: no moments survive from a start with parallel spins.", "Band gap (r²SCAN+D4): 1.65 eV, direct, at the zone-boundary point k = (0, 0.5, 0). The conduction bands are as low at a point near k = (0.22, 0.5, 0), to within 0.01 eV. Here k is in the reciprocal axes of the conventional cell."]}, "run_times": {"this_calculation": ["The learned potential PET-MAD, first guess at the structure, which DFT may not use (68 atoms): 13 s on 4 vCPUs (Intel Xeon).", "r²SCAN+D4 single point, 2 runs (68 atoms): 39 s (6 k-points, spin-polarised) and 47 s (45 k-points) on 16 vCPUs (AMD EPYC).", "r²SCAN+D4 relaxation (68 atoms, 6 k-points, 7 steps): 63 s on 16 vCPUs (AMD EPYC).", "r²SCAN+D4 single point with band energies, 2 runs (68 atoms, 6 k-points): 1.8 min (bands at 26 k-points) and 2.0 min (bands at 29 k-points) on 16 vCPUs.", "Together these used 1.7 vCPU-hours."]}}